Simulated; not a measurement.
{"material": "amorphous Co₆₈B₂₂C₁₀", "nominal_atomic_percent": {"B": 22.0, "C": 10.0, "Co": 68.0}, "how_its_cells_were_made": "The learned potential PET-OMat-S 1.0 cooled 4 melts of about 100 atoms (starting temperature 2400 to 2500 K) at 65 to 68 K/ps, with its pressure corrected to DFT's, to 45% of their starting temperature, and then to 300 K in a few ps. VASP, in r²SCAN at one k-point, with collinear spin from a ferromagnetic start, then relaxed each glass's atoms and volume at 0 K. So fast a quench leaves more disorder than a real glass has, and the composition may really crystallise or unmix.", "cell": "Number 1 of 4. One cell's values scatter about the glass's.", "atoms_in_the_cell": {"B": 22, "C": 10, "Co": 68}, "structure": {"method": "A learned potential's quench, relaxed in r²SCAN by VASP.", "cubic_cell_side_angstrom": 9.667, "positions_angstrom": {"B": [[4.44, 3.74, 7.36], [6.82, 7.57, 7.27], [6.36, 7.38, 2.27], [3.76, 7.96, 8.34], [2.64, 4.51, 3.76], [1.24, 4.1, 7.02], [0.91, 9.37, 1.36], [8.84, 2.14, 0.24], [6.27, 1.12, 7.72], [7.12, 4.73, 3.25], [6.33, 3.69, 0.17], [9.66, 6.8, 2.25], [7.63, 0.66, 2.59], [5.84, 3.65, 6.01], [2.61, 1.48, 8.97], [3.66, 0.59, 3.47], [0.29, 3.38, 0.89], [6.54, 5.17, 8.9], [7.37, 1.87, 3.81], [8.99, 5.33, 5.01], [4.86, 6.6, 1.55], [0.72, 2.04, 4.14]], "C": [[4.67, 6.12, 5.32], [5.33, 1.04, 1.1], [2.54, 5.28, 9.36], [8.36, 8.35, 4.6], [3.5, 6.88, 2.42], [3.18, 3.02, 1.82], [9.09, 0.45, 6.46], [2.0, 7.46, 5.56], [9.18, 5.81, 0.33], [0.0, 6.86, 7.42]], "Co": [[7.29, 9.41, 6.19], [1.19, 1.53, 0.74], [9.02, 8.78, 2.49], [4.9, 1.86, 6.31], [8.38, 7.02, 5.97], [2.4, 9.13, 0.02], [8.85, 0.6, 4.52], [3.15, 0.21, 7.35], [3.08, 6.32, 4.2], [1.59, 3.65, 5.07], [6.77, 1.7, 0.06], [5.04, 2.98, 1.41], [6.4, 5.31, 1.38], [8.81, 3.45, 4.18], [5.59, 1.16, 2.96], [1.63, 0.62, 3.06], [6.0, 7.42, 5.48], [2.96, 5.21, 7.54], [4.6, 4.74, 9.27], [1.43, 3.33, 2.56], [8.02, 6.41, 8.38], [7.02, 5.1, 5.26], [0.48, 7.73, 4.36], [3.64, 4.93, 2.09], [5.25, 8.96, 7.26], [2.78, 8.71, 4.35], [2.54, 3.46, 0.15], [7.05, 8.97, 8.73], [5.66, 7.08, 9.27], [7.97, 6.64, 3.51], [3.7, 7.39, 6.35], [7.39, 2.29, 5.83], [6.77, 8.84, 3.74], [2.65, 2.68, 7.21], [8.28, 4.12, 9.47], [9.08, 8.62, 7.71], [4.52, 2.1, 8.77], [1.76, 7.72, 7.73], [3.23, 6.88, 0.34], [8.84, 4.84, 2.02], [0.92, 0.61, 8.17], [8.3, 1.45, 7.92], [5.53, 5.63, 7.11], [3.61, 2.65, 3.6], [3.48, 1.17, 1.49], [6.45, 3.35, 7.84], [4.05, 4.34, 5.41], [9.22, 1.75, 2.38], [0.76, 5.46, 3.64], [1.84, 7.76, 2.25], [1.3, 5.5, 1.15], [6.6, 9.2, 1.38], [7.32, 3.04, 2.05], [0.32, 2.07, 6.22], [7.93, 7.19, 1.0], [8.8, 0.15, 0.37], [1.13, 9.31, 5.99], [0.52, 2.93, 8.51], [0.47, 7.68, 0.21], [5.45, 6.0, 3.55], [8.81, 4.19, 6.8], [4.83, 9.52, 4.99], [4.71, 9.4, 9.51], [2.59, 1.35, 5.25], [0.7, 5.47, 8.48], [0.98, 5.95, 6.09], [5.91, 3.3, 4.03], [4.49, 8.53, 2.46]]}}, "density": {"method": "The volume that VASP's r²SCAN gave after the learned potential's quench.", "known_error": "Against 31 measured amorphous metals it was 3% high on average, and its root-mean-square error in a change was 9%.", "g_per_cm3": 8.02}}